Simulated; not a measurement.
{"formula": "CsRbTeSe", "space_group": "P3m1", "property": "lattice thermal conductivity", "of": {"temperature_K": 600}, "method": {"name": "the phonons' Boltzmann equation with three-phonon, four-phonon and isotope scattering, and wave-like tunnelling between branches, on forces from r²SCAN+rVV10", "program": "The DFT code, phono3py 4.13 and FourPhonon 1.3, with our own scripts for the force constants", "known_error": "In our tests near 300 K, some in PBEsol, crystals that were too anharmonic for this method or had imaginary modes came out at 0.3 to 4 times the measured value."}, "notes": ["Cs and Rb are ordered here on sites with like surroundings, over which a real sample may mix them at random. The conductivity is the ordered model's. Scattering by disorder is left out, so the disordered alloy's may be several times lower, above all where it mixes unlike masses.", "Wavevectors q are in the reciprocal axes of the conventional cell.", "The values leave out spin–orbit coupling.", "The remaining notes are on the crystal's structure and ground state.", "Without spin–orbit coupling, a narrow gap in r²SCAN+rVV10 of a compound of Sb, Te, Hg or Tl can be too wide as well as too narrow.", "With spin–orbit coupling a gap in r²SCAN+rVV10 is usually too narrow, so it needn't be nearer the real one than the gap without."], "caution": "Some of these results are doubtful; see the notes after them.", "structure": {"cell": {"a": 5.71, "c": 6.335}, "sites": [["Cs", "1a", 0, 0, 0], ["Rb", "1b", "1/3", "2/3", 0.4455], ["Te", "1c", "2/3", "1/3", 0.6779], ["Se", "1c", "2/3", "1/3", 0.2662]], "relaxed_in": "r²SCAN+rVV10", "starting_structure": "a calculated one from the Alexandria database"}, "values": {"conductivity_W_per_m_K": null}, "ground_state": {"method": "r²SCAN+rVV10", "program": "dft", "energy_above_hull_meV_per_atom": 37, "magnetic_order": "none"}, "notes_on_the_results": {"notes": ["The conductivity isn't settled, since in displacements as large as thermal motion's at 600 K the cubic forces are 42.7% of the harmonic ones, and we trust force constants of the lattice at rest only up to 30%. The fitted force constants give no imaginary phonon.", "Its phonons' widths are on average 20.4% of their frequencies, counting none as over 100%, where we trust this perturbation theory only up to 8%. Without four-phonon scattering, whose calculated rates are unsure once they are so high, the mean width would be 12.0%. The solution itself came to 0.26 W/(m K), as a mean over directions. That and the figures below may be far off, and count as no values. In our tests, crystals that were too anharmonic mostly came out at 0.4 to 0.9 times their measured conductivities, but CuI at 4 times. The force constants were fitted to the forces in 150 randomly displaced supercells, with Born charges found by perturbation theory with r²SCAN.", "By direction, the solution came to 0.27 W/(m K) in the plane of a and b, and 0.24 along c.", "The heat capacity is 0.92 MJ/(m³ K). In displacements as large as classical thermal motion's, the cubic forces are 43% of the harmonic ones. The strongest bonds set that figure, which says little of a loosely held atom. Over all the modes, most of which carry little heat, the phonons' widths are on average 20.4% of their frequencies, and would be 12.0% without four-phonon scattering. Four-phonon collisions make 29% of the scattering of those that carry the heat.", "Half of the heat is carried by phonons below 23 cm⁻¹, and nine tenths below 61, in a spectrum that reaches 220 and whose widest gap runs from 120 to 210. Half is carried by free paths of over 3.7 nm, in modes that hold 1.4% of the heat capacity. Half is carried by phonons that are faster than 1.2 km/s, and half by those that live longer than 2.5 ps. These medians follow whichever modes still carry the heat, so more scattering can raise them.", "By frequency, in steps of 10 cm⁻¹ from zero, the shares of the heat are 17, 28, 23, 11, 5, 6, 2 and 3%, with 4% above 80. By branch, counted from the lowest at each wavevector, the first 6 carry 29, 23, 29, 4, 4 and 2%, and the other 6 together 9%.", "These are the 8 modes with the largest shares of the heat on this mesh of 3,375 wavevectors, each with its number of equivalent wavevectors, its frequency, speed and lifetime, and their joint share: branch 3 at q = (1/15, 0, 0), ×6, 12 cm⁻¹, 2.5 km/s, 21 ps, 6.9%; branch 1 at q = (1/15, 0, 0), ×6, 5 cm⁻¹, 1.1 km/s, 76 ps, 4.7%; branch 2 at q = (1/15, 0, 0), ×6, 6 cm⁻¹, 1.5 km/s, 18 ps, 1.9%; branch 3 at q = (1/15, 1/15, 0), ×6, 20 cm⁻¹, 2.4 km/s, 7.8 ps, 1.7%; branch 3 at q = (0, 1/15, 1/15), ×6, 15 cm⁻¹, 2.5 km/s, 6.1 ps, 1.6%; branch 3 at q = (1/15, 1/15, 1/15), ×12, 21 cm⁻¹, 2.4 km/s, 4.1 ps, 1.6%; branch 3 at q = (1/15, 0, 1/15), ×6, 14 cm⁻¹, 2.4 km/s, 6.5 ps, 1.5%; branch 1 at q = (1/15, 0, 1/15), ×6, 8 cm⁻¹, 1.4 km/s, 16 ps, 1.3%. The modes nearest Γ also stand for the longer waves that the mesh misses, so their shares, and those of the lowest frequencies, depend on the mesh. The four-phonon rates are sampled at random, so the lifetime and share of a mode that is scattered mostly that way can be far off.", "It would be the same with one isotope of each element, and 1% lower by relaxation times, which treat every collision as resisting the flow. Tunnelling between modes gives 38% of it, or 0.10 W/(m K), which is left out of the shares of the heat above. Our own correction for the longest sound waves, which phono3py's mesh samples poorly, gives 7% of the conductivity. In grains of 100 nm, whose walls scatter every phonon, it is 0.24 W/(m K), or 92% as much. That includes 0.10 W/(m K) of tunnelling, which was calculated again with the walls' scattering added to the modes' widths. Of the heat in those grains, tunnelling aside, half is carried below 25 cm⁻¹ and nine tenths below 64, and the lowest three branches carry 78%. With tunnelling, the conductivity within such a grain is 0.24 W/(m K) along a, 0.24 along b and 0.23 along c. Tunnelling isn't calculated again for the mean value with one isotope of each element, but is held at 0.10 W/(m K). No value is given without four-phonon scattering, since it came out over three times as high or unphysical, as can happen where a mode has almost no three-phonon decay on the mesh.", "By the fitted force constants, the lowest optical mode at Γ is 56 cm⁻¹, moving the atoms mostly perpendicular to c, with 56% of its kinetic energy on Te, 34% on Se and 10% on Cs; and the lowest mode of the waves that double the cell, at M, is 17 cm⁻¹, with 36% of its kinetic energy on Te, 26% on Rb, 22% on Cs and 16% on Se. Under 40 cm⁻¹ the fit can be off by tens of cm⁻¹, and can hide a weak instability. A mode can be low because its atoms are heavy, so these shares needn't show which atom is held most loosely.", "At 600 K its phonons are strongly damped. Heat then also shifts their frequencies, which is left out, and can change the value by a third or more.", "A separate calculation of its harmonic spectrum, by frozen waves, found no imaginary mode at its own wavevectors."]}, "run_times": {"this_property": ["Drawing of randomly displaced supercells: 1 s on 4 vCPUs (AMD EPYC).", "r²SCAN+rVV10 single point, 82 runs: from 5 s (28 atoms, 2×2×2 k-mesh) to 52 s (32 atoms, 12 k-points) on 16 vCPUs, summing to 18 min.", "r²SCAN+rVV10 single point, 72 runs: from 13 s (16 atoms, 2×2×2 k-mesh) to 59 s (28 atoms, 4 k-points) on 4 vCPUs (Intel Xeon), summing to 35 min.", "r²SCAN DFPT permittivity and Born charges with their ground state (4 atoms, 144 k-points, further k-points of its own for the field's response): 44 s on 4 vCPUs (Intel Xeon).", "phono3py and FourPhonon, phonon Boltzmann transport with three-phonon scattering and randomly sampled four-phonon processes, after a fit of force constants to given forces (4 atoms, 3,375 three-phonon q-points): 2.2 min on 16 vCPUs (AMD EPYC).", "Together these used 7.8 vCPU-hours."]}}